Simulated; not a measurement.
{"material": "amorphous W₆₁Si₃₉", "family": "amorphous metals", "design": {"base": "W", "second": "Si", "second_percent": 39, "third": null, "third_percent": 0, "fourth": null, "fourth_percent": 0}, "nominal_atomic_percent": {"Si": 39.0, "W": 61.0}, "method": "One cell of this glass, which learned potentials quenched from the melt and DFT then relaxed. One cell's values scatter about the glass's. So fast a quench leaves more disorder than a real glass has, and the composition may really crystallise or unmix. VASP then calculated the cells in r²SCAN at one k-point, without spin. A cell counts as relaxed if no force is over 0.15 eV/Å. For the moduli, our DFT code relaxed the atoms of this cell further, to a tolerance of 0.01 eV/Å, in r²SCAN at one k-point, at VASP's volume and with spin treated as in VASP. Atoms moved by up to 0.58 Å, so the moduli are of a slightly different structure from the other values'. Our DFT code then relaxed the atoms again under each of six strains, at ±1%. A cell gives no moduli if an atom then moves by over 0.15 Å. One k-point is coarse for a metal, so a finer mesh could move the moduli either way. The moduli are Voigt's averages, an upper bound. Neighbours are counted within the mean of their solid-angle shells, and their means are over the atoms. The mean bond length averages each kind of bond's median. The formation energy is from the elements' crystals and molecules, whose runs had their own cutoff and k-meshes, with no correction.", "check_against_measurements": {"summary": "Against measurements on amorphous metals, this method's mean error, and its root-mean-square error in a change, were: density 3% high and 9% (31 cases); Young's modulus 9% low and 17% (58 cases, and 2 with no value). Over amorphous materials of all sorts, they were 1% high and 2% for 50 bond lengths, and 1% high and 13% for 53 coordination numbers. No formation energy or thermal conductivity was compared. Magnetisations were compared almost only for alloys rich in Fe, Co and Ni. The spins start parallel, so a dilute alloy can keep a moment here and really be no ferromagnet, as Co₄₅Y₅₅ did, with 0.12 T. Moduli for which DFT relaxed the atoms under strain, as here, weren't compared with measurements. In those that were, a learned potential proposed how the atoms shift, which relaxes them less fully, and so gives stiffer values. So this record's method is probably further below measured moduli, on average, than that comparison shows.", "properties": {"density": {"bar": "missed, with an error in a change of 9%, against a bar of 5.5% and 80% for predicting no change", "least_change_taken_as_resolved": "10%"}, "Young's modulus": {"bar": "unchecked", "least_change_taken_as_resolved": "22%"}}}, "atoms_in_the_cell": {"Si": 39, "W": 61}, "density_g_per_cm3": 13.699, "youngs_modulus_gpa": 204.8, "mean_coordination": 12.08, "mean_bond_length_angstrom": 2.772, "formation_energy_ev_per_atom": 0.123, "bulk_modulus_gpa": 237.082, "shear_modulus_gpa": 75.515, "failures": [], "structure_from_the_learned_potential": {"cubic_cell_side_angstrom": 11.422, "positions_angstrom": {"Si": [[9.329, 7.097, 3.038], [8.7, 3.241, 11.019], [4.233, 3.053, 5.909], [0.564, 5.303, 0.092], [3.007, 4.958, 6.92], [1.805, 2.025, 3.741], [8.923, 3.136, 4.914], [10.884, 6.635, 7.929], [6.894, 1.777, 2.88], [3.742, 7.239, 7.12], [11.214, 5.856, 4.028], [8.152, 5.83, 7.879], [7.503, 7.981, 6.381], [2.284, 8.323, 2.473], [8.206, 4.831, 3.35], [5.887, 9.713, 7.909], [0.113, 0.45, 0.023], [0.98, 4.264, 5.171], [10.543, 2.995, 8.945], [2.382, 5.707, 1.989], [4.031, 5.428, 9.951], [6.19, 8.813, 2.772], [1.032, 2.782, 7.364], [6.602, 7.456, 9.205], [3.753, 10.557, 4.914], [3.326, 3.362, 2.29], [9.821, 8.888, 6.14], [4.249, 11.226, 2.341], [5.044, 6.092, 5.452], [2.896, 0.473, 8.474], [7.038, 1.016, 10.978], [9.379, 10.633, 8.088], [5.797, 2.803, 7.693], [10.359, 10.198, 2.92], [8.489, 7.356, 10.779], [6.911, 6.31, 1.663], [3.606, 1.481, 10.513], [1.809, 7.37, 8.836], [1.486, 9.894, 5.819]], "W": [[9.161, 0.074, 0.967], [3.408, 3.072, 8.374], [1.237, 6.531, 6.29], [7.074, 0.677, 8.439], [9.431, 6.55, 5.623], [11.113, 2.955, 0.174], [1.879, 9.932, 9.933], [2.213, 0.929, 5.98], [9.425, 1.025, 9.897], [8.978, 8.125, 8.39], [6.602, 10.753, 1.357], [10.467, 9.961, 10.226], [11.191, 2.144, 5.116], [8.818, 0.717, 4.039], [7.743, 9.919, 10.191], [7.003, 3.748, 1.352], [5.003, 10.825, 10.066], [0.261, 0.349, 7.816], [0.246, 9.131, 7.908], [5.622, 4.144, 3.638], [3.187, 4.89, 4.269], [5.916, 8.168, 0.231], [0.67, 3.98, 2.52], [1.865, 10.734, 3.339], [0.585, 9.662, 1.065], [9.136, 8.852, 1.132], [8.017, 3.4, 8.526], [4.523, 6.986, 2.869], [4.732, 5.104, 0.944], [10.269, 4.325, 6.841], [4.198, 1.615, 3.994], [7.737, 10.622, 6.257], [6.993, 6.798, 4.176], [3.301, 9.695, 7.43], [11.236, 7.511, 10.532], [11.257, 1.028, 2.539], [7.137, 4.608, 5.946], [7.006, 5.28, 10.59], [4.866, 0.455, 6.82], [2.201, 1.27, 1.275], [9.34, 2.878, 2.341], [6.145, 11.062, 4.123], [0.222, 8.338, 4.19], [9.52, 5.413, 1.024], [9.773, 5.3, 9.771], [3.601, 9.599, 0.626], [2.931, 8.071, 4.86], [5.505, 5.419, 8.013], [5.072, 1.904, 1.076], [9.322, 1.486, 6.967], [6.762, 1.971, 5.543], [5.565, 3.119, 10.161], [4.211, 8.14, 9.426], [10.787, 10.947, 5.318], [2.603, 3.794, 11.319], [0.162, 7.051, 1.805], [5.494, 8.86, 5.372], [2.651, 7.244, 11.41], [0.991, 4.806, 9.034], [1.244, 1.825, 9.773], [8.371, 9.201, 4.03]]}}, "structure_relaxed_by_dft": {"cubic_cell_side_angstrom": 11.427, "positions_angstrom": {"Si": [[9.342, 7.063, 3.001], [8.729, 3.245, 11.049], [3.414, 2.811, 6.131], [0.6, 5.28, 0.031], [3.02, 5.062, 6.952], [1.843, 2.023, 3.729], [8.967, 3.143, 4.876], [10.904, 6.645, 7.946], [7.003, 1.706, 2.789], [3.853, 7.265, 7.101], [11.278, 5.864, 4.022], [8.15, 5.862, 7.858], [7.554, 8.064, 6.405], [2.36, 8.314, 2.416], [8.262, 4.803, 3.339], [5.814, 9.835, 7.86], [0.14, 0.41, 11.381], [0.959, 4.271, 5.227], [10.58, 2.964, 8.904], [2.478, 5.747, 2.077], [4.087, 5.503, 10.046], [6.459, 8.825, 2.763], [1.18, 2.695, 7.326], [6.621, 7.51, 9.236], [3.789, 10.506, 4.876], [3.348, 3.376, 2.334], [9.948, 8.859, 6.204], [4.168, 11.238, 2.436], [5.076, 5.943, 5.474], [2.846, 0.451, 8.453], [7.002, 1.043, 10.937], [9.312, 10.657, 8.108], [5.721, 2.924, 7.584], [10.302, 10.248, 2.878], [8.542, 7.395, 10.768], [7.059, 6.366, 1.676], [3.629, 1.524, 10.517], [1.841, 7.408, 8.852], [1.422, 9.599, 5.795]], "W": [[9.148, 0.145, 0.921], [3.411, 3.336, 8.624], [1.199, 6.592, 6.252], [6.996, 0.784, 8.409], [9.462, 6.526, 5.629], [11.148, 2.94, 0.145], [1.881, 9.924, 9.963], [2.062, 0.676, 5.821], [9.345, 1.054, 9.903], [8.994, 8.118, 8.382], [6.522, 10.799, 1.295], [10.332, 9.908, 10.296], [11.189, 2.16, 5.1], [8.848, 0.71, 4.09], [7.567, 9.904, 10.103], [7.05, 3.699, 1.345], [4.931, 10.883, 10.085], [0.154, 0.427, 7.855], [0.242, 9.174, 7.988], [5.619, 4.152, 3.553], [3.16, 4.793, 4.374], [5.9, 8.226, 0.284], [0.687, 4.013, 2.491], [1.82, 10.646, 3.346], [0.559, 9.619, 1.024], [8.945, 8.887, 1.185], [7.987, 3.482, 8.598], [4.711, 6.997, 2.902], [4.803, 5.148, 0.975], [10.328, 4.305, 6.834], [4.301, 1.769, 4.091], [7.691, 10.655, 6.231], [7.059, 6.74, 4.251], [3.284, 9.65, 7.407], [11.27, 7.502, 10.505], [11.285, 1.019, 2.537], [7.229, 4.531, 5.97], [6.968, 5.351, 10.662], [4.759, 0.599, 6.823], [2.202, 1.265, 1.278], [9.383, 2.848, 2.314], [6.166, 11.054, 4.074], [0.109, 8.316, 4.011], [9.566, 5.44, 1.019], [9.76, 5.281, 9.755], [3.586, 9.679, 0.613], [3.002, 7.971, 4.79], [5.49, 5.445, 8.068], [5.077, 1.869, 1.142], [9.254, 1.516, 6.968], [6.737, 1.953, 5.45], [5.641, 3.134, 10.209], [4.213, 8.147, 9.437], [10.841, 10.939, 5.314], [2.665, 3.847, 11.396], [0.215, 6.994, 1.781], [5.528, 8.761, 5.292], [2.662, 7.229, 11.426], [1.031, 4.813, 8.94], [1.299, 1.861, 9.771], [8.521, 9.125, 4.185]]}}, "run_times": ["tight r²SCAN relaxation in our DFT code, 6 runs (100 atoms): 19 to 34 s each on 16 vCPUs (AMD EPYC).", "r²SCAN relaxations in our DFT code at a strain of each sign, 16 runs (100 atoms): 49 to 176 s each on 16 vCPUs (AMD EPYC, Intel Xeon)."]}